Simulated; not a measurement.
{"formula": "La8Nb7O22", "space_group": "Ccc2", "property": "surface energy and work function", "of": {"face": "(1 1 0)", "terminations": ["LaNbO2, with LaO at 0.42 Å beneath it as cut", "O, with O at 0.83 Å and NbO at 0.93 Å beneath it as cut"]}, "method": {"name": "r²SCAN on a slab", "program": "dft", "known_error": "In our r²SCAN tests, work functions were 0.2 eV too low on average and up to 0.7 (37 faces of 16 crystals), and five elements' mean surface energies within 21% of measurement; compounds' are untested."}, "notes": ["The surface stress is rough: in our test on one face of a metal, it went from 0.8 to 1.9 N/m with the mesh and the thickness.", "The slab's two sides differ, so its energy and stress are their means, and any pair of numbers is in the order of the terminations.", "The slab is bare and stoichiometric. A learned potential (PET-OMat) chose its cut and starting positions, from which r²SCAN relaxed it, with its middle held. A reconstruction may have been missed, and no other thickness was tried."], "values": {"mean_surface_energy_J_per_m2": 1.69, "work_function_eV": [2.41, 2.37], "mean_tensile_surface_stress_averaged_over_directions_N_per_m": 0.9, "outer_atoms_move_out_from_slab_middle_A": [{"Nb": -0.12, "O": {"least": -0.27, "greatest": 0.01}, "La": -0.18}, {"O": -0.15}]}, "structure": {"cell": {"a": 19.369, "b": 20.21, "c": 5.052}, "sites": [["La", "8d", 0.0761, 0.1874, 0], ["La", "8d", 0.0761, 0.4375, 0.0065], ["La", "8d", 0.0765, 0.0622, 0.5155], ["La", "8d", 0.0769, 0.3127, 0.5213], ["Nb", "4c", 0.25, 0.25, 0.4211], ["Nb", "8d", 0.2486, 0.0361, 0.9208], ["Nb", "8d", 0.2483, 0.3212, 0.9207], ["Nb", "8d", 0.2493, 0.3931, 0.421], ["O", "8d", 0.047, 0.0627, 0.0092], ["O", "8d", 0.0468, 0.3125, 0.0088], ["O", "8d", 0.0474, 0.1873, 0.51], ["O", "8d", 0.0472, 0.4378, 0.5097], ["O", "8d", 0.1812, 0.2493, 0.7543], ["O", "8d", 0.1812, 0.3923, 0.7552], ["O", "8d", 0.1819, 0.0348, 0.2556], ["O", "8d", 0.1821, 0.1089, 0.7526], ["O", "8d", 0.1826, 0.3218, 0.2559], ["O", "8d", 0.1836, 0.4661, 0.2506], ["O", "8d", 0.1846, 0.1779, 0.2494]], "relaxed_in": "r²SCAN", "starting_structure": "a guess, made by putting other elements into another crystal's structure, and relaxing or resizing it with learned potentials", "slab": {"atoms": 74, "thickness_A": 14.0, "surface_cell": {"a": 5.05, "b": 14.0, "gamma": 90.0}}}, "ground_state": {"method": "r²SCAN", "program": "dft", "energy_above_hull_meV_per_atom": 1, "magnetic_order": "none"}, "notes_on_the_results": {"notes": ["The cut breaks 18.4 La–O (2.40 to 3.13 Å), 7.1 Nb–O (2.13 to 2.15 Å) and 5.7 Nb–Nb (2.88 to 2.90 Å) bonds per nm², for the two new faces together.", "Another cut of this face gives 1.63 J/m², as the mean of its two sides."]}, "run_times": {"this_property": ["The learned potential PET-OMat, first guess at the structure, which DFT may not use (74 atoms): 16 s on 4 vCPUs (AMD EPYC).", "The learned potential PET-OMat, screening and relaxations of candidate slabs, 5 runs: from 8 s (at most 112 atoms) to 6.3 min (at most 200 atoms, 4 faces) on 16 vCPUs, summing to 13 min.", "r²SCAN relaxation in a fixed cell, 5 runs (cell with vacuum): from 3.0 min (74 atoms, 24 k-points, 8 steps) to 8.8 min (148 atoms, 16 k-points, 8 steps) on 16 vCPUs, summing to 28 min.", "r²SCAN single point, 8 runs: from 2.5 min (74 atoms, 44 k-points, cell with vacuum) to 11 min (148 atoms, 33 k-points, cell with vacuum) on 16 vCPUs, summing to 39 min.", "Together these used 21 vCPU-hours.", "These runs were for 5 cuts of its faces together."]}}